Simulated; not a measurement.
{"property": "migration barrier of a dopant or an impurity", "host": "Y3Al5O12", "host_structure": "garnet", "guest": "Cu", "defect": "interstitial Cu", "charge": 1, "unpaired_electrons": 0, "choice_of_charge": "A rough first look in r²SCAN tried the charges +2, +1 and 0. This one was taken as the lowest of those over part of the gap. It needn't be the stable one at a given Fermi level.", "definition": "The highest point of the lowest path that was found on which the guest can travel without end in at least one direction, counted from the defect's lowest form (a form is a relaxed local minimum), at a fixed charge and spin. As for diffusion in equilibrium, the path needn't pass through that form, though a guest that starts there has to get out of it first. The guest may take a host atom's site while that atom stays beside it (within 3.3 Å for the lowest form, unless the path has a lower one, and about 4.7 Å on the way, or 0.3 Å more in the larger cell). It leaves out the energy to form the defect, and any trapping at others.", "method": "Plane-wave PAW DFT in our DFT code, on the host's r²SCAN lattice, with the supercell fixed and all atoms free. Forms were relaxed from many starts and joined by climbing-image elastic bands, in r²SCAN at 420 eV, in 80 sites with one mean-value k-point. The search then went on from its low forms and hops in 320 sites with the Γ point. In all it took 101 relaxations and 56 bands in r²SCAN. r²SCAN's barrier is from single points on the deciding structures, at 520 eV with one mean-value k-point. HSE06's adds to each of those the change from r²SCAN to HSE06 in the 80-site cell, where both relaxed the forms and the bands. HSE06 had no search of its own. The barrier has no spin polarisation. Single points at 420 eV, with the searches' k-points, then tested the lowest form and the highest saddle against r²SCAN's triplet and, if that lay under 2.5 eV above, against a start with opposite spins. Warnings about magnetism can come from those. A charged cell has a uniform background, and no correction, which would nearly cancel in a barrier. There is no zero-point, thermal, spin–orbit or added dispersion term.", "known_errors": "Against measured barriers of interstitials, r²SCAN missed 13 in covalent semiconductors, mostly silicon, by 0.11 eV on average (at worst 0.75 too low); 5 of H, Li and He in TiO₂, SnO₂ and In₂O₃ by 0.42 eV on average (at worst 1.15 too low); and 10 loosely measured ones, most in nitrides, by 0.43 eV on average (at worst 1.15 too low). HSE06 did about as well. None was of a halogen or in HfO₂, ZrO₂ or Al₂O₃, and a measured barrier can include trapping or be along a harder direction. The search can miss a lower form or path. A second one, with other random starts and twice the effort, moved 3 of 97 barriers by over 0.1 eV. VASP, on the same structures, came within 0.02 eV of 18 r²SCAN barriers of closed-shell defects in hosts with a gap, on average, and 0.11 at worst.", "migration_barrier_eV": {"r2SCAN": 0.41, "HSE06": 0.4}, "r2SCAN_barrier_is_for_travel": "in all three dimensions", "directions": {"about": "These are r²SCAN's as relaxed, and those by extent count from form A. Directions and planes are in the conventional cell, and stand for their equivalents, which together may span more dimensions than one path does. All but the lowest had a lighter search, and so are upper bounds.", "r2SCAN_barriers_by_extent_of_travel_eV": {"in all three dimensions": 0.41}}, "path": {"about": "Structures and energies here are r²SCAN's as relaxed, before the final single points, and energies count from form A. A letter stands for all of a form's copies by symmetry, and a hop may be taken either way. Up to five of the lowest forms are listed, with those on the path. Other atoms than those named may lie well off their sites.", "forms": {"A": {"r2SCAN_energy_eV": 0.0, "is": "Cu between the sites. Nearest to the guest are 2 O at 1.78 Å."}, "B": {"r2SCAN_energy_eV": 0.14, "is": "Cu between the sites. Nearest to the guest are 2 O at 1.81 to 1.84 Å and 1 O at 2.14 Å."}, "C": {"r2SCAN_energy_eV": 0.21, "is": "Cu between the sites. Nearest to the guest are 2 O at 1.80 to 1.84 Å, 1 O at 2.09 Å and 1 Al at 2.25 Å."}, "D": {"r2SCAN_energy_eV": 1.14, "is": "Cu between the sites. Nearest to the guest are 6 O at 2.11 Å and 3 Y at 2.43 Å."}}, "hops": [{"hop": 1, "between": ["A", "A"], "largest_moves": "Cu by 3.1 Å", "r2SCAN_energies_along_it_eV": [0.0, 0.07, 0.14, 0.34, 0.41, 0.32, 0.23, 0.16, 0.09, 0.0], "is_the_highest": true}], "a_sequence_of_hops_that_repeats": [1, 1], "at_the_highest_saddle": "Nearest to the guest are 2 O at 1.81 to 1.85 Å."}, "r2SCAN_as_relaxed_by_sites_in_the_supercell_eV": {"80": 0.42, "320": 0.41, "80, for the larger cell's form and saddle": 0.42}, "structures": {"about": "The cells are the host's r²SCAN ones. The atoms are those within 4.5 Å of the guest, in Å from it, as r²SCAN relaxed them. The saddle needn't lie beside the lowest form.", "space_group": "Ia-3d (230)", "conventional_cell_ang": [[12.009, 0.0, 0.0], [0.0, 12.009, 0.0], [0.0, 0.0, 12.009]], "supercell_ang": [[12.009, 12.009, 0.0], [12.009, -12.009, 0.0], [-12.009, 0.0, -12.009]], "lowest_form": ["Cu 0.00 0.00 0.00", "O -1.33 1.12 0.36", "O 1.12 -1.33 -0.36", "Al -1.76 -0.09 1.66", "Al -0.09 -1.76 -1.66", "O -0.40 -1.17 2.10", "O -1.17 -0.40 -2.11", "Y 1.80 1.80 0.00", "Al 1.50 -1.64 1.53", "Al -1.64 1.50 -1.53", "O 2.04 0.25 1.76", "O 0.25 2.04 -1.76", "O -2.83 -1.24 0.91", "O -1.24 -2.83 -0.91", "O 0.82 2.68 1.85", "O 2.68 0.83 -1.85", "Al 1.42 1.42 2.96", "Al 1.42 1.42 -2.97", "O 0.83 -3.40 1.18", "O -3.40 0.83 -1.19", "Y -1.59 2.99 1.55", "Y 2.99 -1.59 -1.55", "O -2.24 1.11 2.80", "O 1.11 -2.24 -2.81", "Y -1.57 -3.09 1.50", "Y -3.09 -1.57 -1.51", "O 3.26 -1.94 0.92", "O -1.94 3.26 -0.92", "O 0.21 0.83 4.11", "O 0.83 0.21 -4.11", "O 1.80 -2.15 3.29", "O -2.15 1.80 -3.30", "O 3.98 1.84 0.28", "O 1.84 3.98 -0.28"], "highest_saddle": ["Cu 0.00 0.00 0.00", "O -1.33 1.12 -0.51", "O 1.73 -0.64 -0.07", "Al 1.18 1.88 0.43", "O 0.62 1.02 2.00", "O -1.54 -1.10 1.42", "Al 1.00 -1.77 -1.26", "Al -2.42 -0.05 0.27", "O -0.26 -1.03 -2.30", "Y 1.11 -1.75 1.82", "O 1.29 2.07 -1.41", "O 0.30 -2.86 -0.07", "Y -0.62 1.52 -2.73", "O -2.81 -1.24 -0.94", "O 0.31 3.39 0.66", "O 2.86 1.88 0.94", "Al -0.57 1.51 3.25", "Y -2.08 -3.06 0.28", "Y -2.21 3.01 0.26", "O -3.44 1.14 0.99", "Al -2.10 -1.56 -2.72", "Al 2.42 1.46 -2.67", "O 2.18 -2.24 -2.42", "Y 4.01 -0.06 0.31", "O -2.43 0.25 -3.29", "O 3.55 0.24 -2.09", "Al -2.07 -1.51 3.26", "O -1.72 2.71 2.65", "O 1.27 0.88 -3.88", "O -0.27 -2.13 3.61", "O -1.69 0.27 3.84", "O 3.40 -1.96 1.55", "O -2.50 2.75 -2.17", "O -1.71 -3.35 -2.11", "O 2.15 -0.93 3.66", "Y 2.46 1.45 3.36"]}, "warnings_in_any_run_including_those_set_aside": {"cutoff_below_recommended": "The cutoff of 420 eV is below the recommended 500 eV.", "barrier_in_doubt": "The path is highest at an end point, so it has no barrier, to the accuracy of force_tolerance.", "neb_end_point": "The last end point is at least 0.066 eV higher than another geometry on the same side of the energy maximum, so the barrier from this end point is underestimated."}, "run_times": ["a first look at one charge, with several r²SCAN relaxations side by side, in our DFT code (81 atoms): 285 s on 16 vCPUs (AMD EPYC).", "a stretch of the search, which is many r²SCAN relaxations and elastic bands, in our DFT code, 3 runs (81 to 321 atoms): 670 to 3,264 s each on 16 vCPUs (AMD EPYC).", "r²SCAN single point, in our DFT code, 2 runs (81 atoms): 16 s each on 16 vCPUs (AMD EPYC).", "r²SCAN single point, at the higher cutoff and on the finer mesh, in our DFT code, 3 runs (321 atoms): 93 to 113 s each on 16 vCPUs (AMD EPYC).", "relaxations in r²SCAN and then in HSE06, in our DFT code, 2 runs (81 atoms): 56 to 58 s each on 16 vCPUs (AMD EPYC).", "elastic bands in r²SCAN and then in HSE06, with their ends' relaxations, in our DFT code (81 atoms): 406 s on 16 vCPUs (AMD EPYC).", "HSE06 single point, in our DFT code (81 atoms): 37 s on 16 vCPUs (AMD EPYC).", "r²SCAN single points that test a closed shell against spin-polarised states, in our DFT code, 3 runs (81 to 321 atoms): 42 to 242 s each on 16 vCPUs (AMD EPYC)."]}